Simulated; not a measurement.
{"formula": "CaMn2SnO6", "space_group": "R3", "property": "lattice thermal conductivity", "of": {"temperature_K": 600}, "method": {"name": "the phonons' Boltzmann equation with three-phonon, four-phonon and isotope scattering but none by spins, and wave-like tunnelling between branches, on forces from r²SCAN+U", "program": "The DFT code, phono3py 4.13 and FourPhonon 1.3, with our own scripts for the force constants", "known_error": "In our test of r²SCAN near 300 K on 44 crystals that are bonded in three dimensions, it lay typically 13% above single crystals' measured values and 50% above polycrystals', and one in ten was off by a factor of 2. None of those was a metal or a magnet, or held hydrogen."}, "notes": ["The crystal is taken as perfectly ordered, and any mixing of its elements on one kind of site, as in a solid solution, would usually lower the conductivity, and greatly if their masses differ widely.", "The conductivity is a mean over directions, for the perfect lattice as it is at 0 K, whether or not that survives to this temperature.", "The force constants were fitted to the forces in 142 randomly displaced supercells, with Born charges found by perturbation theory with PBEsol+U, on the crystal as relaxed in that, with a U of 3.9 eV on Mn.", "The forces are those of the ferromagnetic state that was calculated, at 0 K. Heat that the spins carry is left out, and so is their scattering of phonons. That scattering would lower the lattice's part, above all where the spins are disordered. In our test at 300 K, MnF₂, MnO and MnTe, and NiO and Fe₂O₃ with a U, came out at 0.7 to 1.4 times their measured conductivities, but Cr₂O₃ at 3.4 times.", "The strongest bonds set the cubic forces' share, which says little of a loosely held atom.", "The carriers' medians are weighted by the heat that each mode carries, and that of the free path needn't be the product of the other two. These medians follow whichever modes still carry the heat, so more scattering can raise them.", "Branches are counted from the lowest at each wavevector.", "The phonons' mesh has 1,089 wavevectors, and a listed mode's share of the heat is that of all its equivalent wavevectors together. The modes nearest Γ also stand for the longer waves that the mesh misses, so their shares, and those of the lowest frequencies, depend on the mesh.", "Tunnelling between branches is in the conductivity, and is left out of the shares of the heat and of the medians.", "An element's sites are numbered in the order in which the structure lists them.", "The heat capacity and the diffusivity too are the vibrations' alone.", "Wavevectors q are in the reciprocal axes of the conventional cell.", "The values leave out spin–orbit coupling.", "The remaining notes are on the crystal's structure and ground state.", "In our tests on oxides, the gap in r²SCAN with a U missed measured ones by 0.5 eV on average, and was about as often too wide as too narrow.", "r²SCAN+U can choose the wrong magnetic order, or give one to a crystal that really has none."], "structure": {"cell": {"a": 5.279, "c": 14.462}, "sites": [["Ca", "3a", 0, 0, 0], ["Mn", "3a", 0, 0, 0.213], ["Mn", "3a", 0, 0, 0.7265], ["Sn", "3a", 0, 0, 0.5197], ["O", "9b", 0.0372, 0.365, 0.7952], ["O", "9b", 0.0766, 0.7392, 0.2825]], "relaxed_in": "r²SCAN+U (U = 1.7 eV on Mn)", "starting_structure": "a calculated one from the Alexandria database"}, "values": {"conductivity_W_per_m_K": 3.7, "conductivity_by_axis_W_per_m_K": {"a": 4.0, "b": 4.0, "c": 2.9}, "isotopically_pure_conductivity_W_per_m_K": 3.7, "conductivity_in_100_nm_grains_W_per_m_K": 2.8, "conductivity_by_axis_within_one_100_nm_grain_W_per_m_K": {"a": 3.1, "b": 3.1, "c": 2.4}, "frequency_below_which_heat_is_carried_in_100_nm_grains_cm-1": {"50%": 83, "90%": 200}, "percent_of_heat_by_the_lowest_three_branches_in_100_nm_grains": 81, "lattice_thermal_diffusivity_mm2_per_s": 1.1, "isochoric_heat_capacity_MJ_per_m3_K": 3.33, "heat_carriers": {"median_free_path_nm": 20, "median_speed_km_per_s": 3.4, "median_lifetime_ps": 4.9, "percent_of_heat_capacity_that_carries_half_the_heat": 0.56}, "frequency_below_which_heat_is_carried_cm-1": {"50%": 68, "90%": 173}, "percent_of_heat_by_frequency_cm-1": {"0 to 25": 3, "25 to 50": 33, "50 to 75": 18, "75 to 100": 20, "100 to 125": 9, "125 to 150": 4, "150 to 175": 4, "175 to 200": 2, "200 to 225": 2, "225 to 250": 2, "over 250": 4}, "percent_of_heat_by_branch": {"1": 22, "2": 34, "3": 30, "4": 2, "5": 2, "6": 2, "7 to 30": 8}, "modes_that_carry_the_most_heat": [{"branch": 3, "at": "q = (1/11, 0, 0)", "equivalent_wavevectors": 6, "frequency_cm-1": 49, "speed_km_per_s": 7.3, "lifetime_ps": 20, "percent_of_heat": 10.3}, {"branch": 2, "at": "q = (1/11, 0, 0)", "equivalent_wavevectors": 6, "frequency_cm-1": 26, "speed_km_per_s": 3.9, "lifetime_ps": 28, "percent_of_heat": 4.2}, {"branch": 1, "at": "q = (0, 1/11, 1/3)", "equivalent_wavevectors": 6, "frequency_cm-1": 36, "speed_km_per_s": 3.6, "lifetime_ps": 25, "percent_of_heat": 3.3}, {"branch": 2, "at": "q = (1/11, 0, 1/3)", "equivalent_wavevectors": 6, "frequency_cm-1": 37, "speed_km_per_s": 3.6, "lifetime_ps": 20, "percent_of_heat": 2.7}, {"branch": 2, "at": "q = (1/11, 1/11, 0)", "equivalent_wavevectors": 6, "frequency_cm-1": 44, "speed_km_per_s": 3.8, "lifetime_ps": 22, "percent_of_heat": 2.5}, {"branch": 2, "at": "q = (0, 1/11, 1/3)", "equivalent_wavevectors": 6, "frequency_cm-1": 38, "speed_km_per_s": 3.7, "lifetime_ps": 17, "percent_of_heat": 2.4}, {"branch": 1, "at": "q = (1/11, 0, 0)", "equivalent_wavevectors": 6, "frequency_cm-1": 22, "speed_km_per_s": 3.3, "lifetime_ps": 22, "percent_of_heat": 2.4}, {"branch": 3, "at": "q = (0, 0, 1/3)", "equivalent_wavevectors": 2, "frequency_cm-1": 45, "speed_km_per_s": 5.7, "lifetime_ps": 16, "percent_of_heat": 2.3}], "heat_capacity_weighted_anharmonic_linewidth_percent_of_frequency": 3.8, "cubic_forces_at_classical_thermal_displacements_percent_of_harmonic": 22, "four_phonon_percent_of_heat_carrying_phonons_scattering": 8, "tunnelling_percent_of_conductivity": 13}, "ground_state": {"method": "r²SCAN+U", "program": "dft", "energy_above_hull_meV_per_atom": 58, "magnetic_order": "ferromagnetic"}, "notes_on_the_results": {"notes": ["The conductivity would be 8% higher without four-phonon scattering, and unchanged in the relaxation-time approximation.", "Our own correction for the longest sound waves, which phono3py's mesh samples poorly, gives 12% of the conductivity.", "The grains' walls are taken to scatter every phonon. The conductivity in grains includes 0.49 W/(m K) of tunnelling, which was calculated again with the walls' scattering added to the modes' widths. The values by axis within one grain include tunnelling.", "Tunnelling isn't calculated again for the mean values without four-phonon scattering and with one isotope of each element, but is held at 0.49 W/(m K).", "By the fitted force constants, the lowest optical mode at Γ is 171 cm⁻¹, moving the atoms mostly along c, with 49% of its kinetic energy on Mn (31% on Mn2 and 18% on Mn1), 19% on Sn, 18% on O and 15% on Ca; and the lowest mode of the waves that double the cell, at q = (1/2, 0, 1/2), is 85 cm⁻¹, moving the atoms mostly perpendicular to c, with 34% of its kinetic energy on O (22% on O2 and 12% on O1), 29% on Sn, 20% on Mn (11% on Mn1) and 16% on Ca. A mode can be low because its atoms are heavy, so these shares needn't show which atom is held most loosely.", "A separate calculation of its harmonic spectrum, by frozen waves, found no imaginary mode at its own wavevectors."]}, "run_times": {"this_property": ["Drawing of randomly displaced supercells: 2 s on 4 vCPUs (AMD EPYC).", "r²SCAN+U single point, 73 runs (spin-polarised): from 8 s (30 atoms, 18 k-points) to 78 s (50 atoms, 16 k-points) on 16 vCPUs, summing to 26 min.", "r²SCAN+U single point, 71 runs (spin-polarised): from 27 s (30 atoms, 24 k-points) to 3.9 min (50 atoms, 12 k-points) on 4 vCPUs, summing to 75 min.", "r²SCAN+U single point, 2 runs (50 atoms, 18 k-points, spin-polarised): 4 s each on one H100 GPU.", "PBEsol+U single point, 3 runs (10 atoms, spin-polarised): from 6 s (98 k-points) to 21 s (7×7×7 k-mesh) on 4 vCPUs, summing to 45 s.", "PBEsol+U relaxation (10 atoms, 196 k-points, spin-polarised, 6 steps): 8 s on 16 vCPUs (AMD EPYC).", "PBEsol+U single point with band energies, 2 runs (10 atoms, 7×7×7 k-mesh, spin-polarised): 14 s (bands at 15 k-points) and 35 s (bands at 175 k-points) on 4 vCPUs.", "PBEsol+U DFPT permittivity and Born charges with their ground state (10 atoms, 6×6×6 k-mesh, 6×6×6 k-mesh for the field's response in a reduced basis, 10×10×10 k-mesh for the sum of the electric susceptibility, spin-polarised): 4.1 min on 16 vCPUs (AMD EPYC).", "phono3py and FourPhonon, phonon Boltzmann transport with three-phonon scattering and randomly sampled four-phonon processes, after a fit of force constants to given forces (10 atoms, 1,089 three-phonon q-points): 5.0 min on 16 vCPUs (AMD EPYC).", "Together these used 14 vCPU-hours and 7 s of an H100."]}}